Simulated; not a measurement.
{"formula": "SrEuSi", "space_group": "Pnma", "property": "Bader charges", "method": {"name": "r²SCAN, with Bader's analysis of the density", "program": "our DFT code", "known_error": "In our tests on over 100 crystals, our DFT code's and VASP's mean charges of an element differed by 0.01 e in the median, and by about 0.3 e at most, in perchlorates, where our DFT code's match a calculation with all the electrons."}, "notes": ["A Bader charge is not an oxidation state: in a salt it's usually smaller, and in an alloy it also counts how the atoms share the space.", "Our own script averages the atoms' charges, and gives any maximum of the density on a bond between two like atoms of a non-metal or metalloid to those atoms.", "The remaining notes are on the crystal's structure and ground state.", "r²SCAN puts Eu's filled 4f levels too high, which narrows the gap of a compound of divalent Eu or closes it, and its volume can be 5% too small.", "r²SCAN can choose the wrong magnetic order, or give one to a crystal that really has none."], "caution": "The crystal's structure or ground state is in some doubt; see the notes after the results.", "values": {"mean_charges_e": {"Sr": 1.28, "Eu": 1.06, "Si": -2.35}, "mean_basin_volumes_Å3": {"Sr": 22.9, "Eu": 24.7, "Si": 46.9}}, "structure": {"cell": {"a": 8.105, "b": 4.984, "c": 9.356}, "sites": [["Sr", "4c", 0.0236, 0.25, 0.1761], ["Eu", "4c", 0.1453, 0.25, 0.5751], ["Si", "4c", 0.261, 0.25, 0.8916]], "relaxed_in": "r²SCAN", "starting_structure": "a calculated one from the Alexandria database"}, "ground_state": {"method": "r²SCAN", "program": "our DFT code", "energy_above_hull_meV_per_atom": 0, "magnetic_order": "antiferromagnetic"}, "notes_on_the_results": {"notes": ["The remaining notes are on the crystal's structure and ground state.", "In r²SCAN, a gap as narrow as this crystal's is often half the real one, or less."]}, "run_times": {"this_property": ["Our DFT code, r²SCAN single point with Bader charges (12 atoms, 240 k-points, spin-polarised): 2.3 min on 16 vCPUs (Intel Xeon)."]}}